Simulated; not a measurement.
{"formula": "Sr3Rh4Sn13", "space_group": "Pm-3n", "property": "Bader charges", "method": {"name": "r²SCAN, with Bader's analysis of the density", "program": "our DFT code", "known_error": "In our tests on over 100 crystals, our DFT code's and VASP's mean charges of an element differed by 0.01 e in the median, and by about 0.3 e at most, in perchlorates, where our DFT code's match a calculation with all the electrons."}, "notes": ["Sites are numbered by element in the order of the structure's list, and are given only where an element's atoms differ by 0.05 e or more.", "A Bader charge is not an oxidation state: in a salt it's usually smaller, and in an alloy it also counts how the atoms share the space.", "Our own script averages the atoms' charges, and gives any maximum of the density on a bond between two like atoms of a non-metal or metalloid to those atoms.", "Electrons between the atoms, as in an electride, count as an atom's unless the density has a maximum there.", "The values leave out spin–orbit coupling."], "values": {"mean_charges_e": {"Sr": 1.35, "Rh": -1.03, "Sn": 0.0}, "charges_of_unlike_sites_e": {"Sn1": -0.23, "Sn2": 0.02}, "mean_basin_volumes_Å3": {"Sr": 18.6, "Rh": 21.8, "Sn": 25.9}}, "structure": {"cell": {"a": 9.865}, "sites": [["Sr", "6c", 0.25, 0, 0.5], ["Rh", "8e", 0.25, 0.25, 0.25], ["Sn", "2a", 0, 0, 0], ["Sn", "24k", 0, 0.1535, 0.2993]], "relaxed_in": "r²SCAN", "starting_structure": "a measured one from the Crystallography Open Database"}, "ground_state": {"method": "r²SCAN", "program": "our DFT code", "energy_above_hull_meV_per_atom": 5, "magnetic_order": "none"}, "run_times": {"this_property": ["Our DFT code, r²SCAN single point with Bader charges (40 atoms, 5×5×5 k-mesh): 55 s on 16 vCPUs (AMD EPYC)."]}}